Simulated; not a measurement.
{"formula": "AgZnAlF6", "space_group": "P-31c", "property": "effective masses", "method": {"name": "r²SCAN without spin–orbit coupling or phonons, as the bare bands' conductivity masses, averaged over each edge's carriers at 300 K", "program": "The DFT code and BoltzTraP2 26.3.1", "known_error": "We have no test on bands as narrow as its holes', whose masses depend strongly on the functional, and whose real carriers often hop as small polarons, while in our tests the electrons' masses of 12 semiconductors were 8% off HSE06's."}, "notes": ["A carrier's mass is the harmonic mean over directions.", "The distance to the next band is the least at one k-point, among the states within 0.1 eV of the edge.", "Spin–orbit coupling splits a degenerate valence top, and can make the holes' density-of-states mass lighter.", "The remaining notes are on the crystal's structure and ground state.", "r²SCAN puts Cu's and Ag's filled d levels too high, so such a compound's gap is typically 1 to 2 eV too narrow, and can close."], "values": {"electron_mass_mₑ": 0.55, "electron_masses_by_direction_mₑ": {"in the ab plane": 0.54, "along c": 0.56}, "electron_density_of_states_mass_mₑ": 0.54, "effective_density_of_conduction_states_at_300_K_per_cm3": 1e+19, "conduction_bottom_at": "Γ", "distance_to_the_next_conduction_band_eV": 1.33, "hole_mass_mₑ": 6.5, "hole_masses_by_direction_mₑ": {"in the ab plane": 8.1, "along c": 4.6}, "hole_density_of_states_mass_mₑ": 23, "effective_density_of_valence_states_at_300_K_per_cm3": 2.8e+21, "valence_top_at": "Γ", "distance_to_the_next_valence_band_eV": 0.0}, "structure": {"cell": {"a": 5.159, "c": 10.248}, "sites": [["Ag", "2b", 0, 0, 0], ["Zn", "2c", "1/3", "2/3", 0.25], ["Al", "2d", "2/3", "1/3", 0.25], ["F", "12i", 0.0313, 0.3894, 0.6501]], "relaxed_in": "r²SCAN", "starting_structure": "a calculated one from the Alexandria database"}, "ground_state": {"method": "r²SCAN", "program": "dft", "energy_above_hull_meV_per_atom": 32, "magnetic_order": "none"}, "notes_on_the_results": {"notes": ["Two bands meet at the valence top."]}, "run_times": {"this_property": ["r²SCAN single point with band energies (18 atoms, 48 k-points, bands at 35 k-points): 15 s on 4 vCPUs (AMD EPYC).", "r²SCAN single point with band energies, 4 runs (18 atoms, 48 k-points): from 13 s (bands at 320 k-points) to 20 s (bands at 252 k-points) on 16 vCPUs (AMD EPYC), summing to 63 s.", "BoltzTraP2, band interpolation and Boltzmann transport (18 atoms, 5 bands, 456 irreducible k-points): 6 s on 4 vCPUs (Intel Xeon).", "Together these used 18 vCPU-minutes."]}}